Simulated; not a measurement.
{"formula": "Tm2O3", "space_group": "C2/m", "property": "Bader charges", "method": {"name": "r²SCAN, with Bader's analysis of the density", "program": "our DFT code", "known_error": "In our tests on ten compounds of lanthanides with 4f in the core, our DFT code's charge on the lanthanide was 0.03 to 0.08 e higher than VASP's, and no other element's differed by more."}, "notes": ["Sites are numbered by element in the order of the structure's list, and are given only where an element's atoms differ by 0.05 e or more.", "A Bader charge is not an oxidation state: in a salt it's usually smaller, and in an alloy it also counts how the atoms share the space.", "Our own script averages the atoms' charges, and gives any maximum of the density on a bond between two like atoms of a non-metal or metalloid to those atoms.", "The remaining notes are on the crystal's structure and ground state.", "Tm is calculated as trivalent, with its 4f electrons held in the core, so their moment and levels are left out. Its PAW file is pslibrary's, regenerated with an added f projector that was set by agreement with VASP.", "Tm's empty 4f level may really lie below the conduction band, and narrow the gap.", "The gap in r²SCAN is usually too narrow, unless a real 4f level lies inside it."], "caution": "The crystal's structure or ground state is in some doubt; see the notes after the results.", "values": {"mean_charges_e": {"Tm": 2.16, "O": -1.44}, "charges_of_unlike_sites_e": {"O1": -1.49, "O2": -1.43, "O3": -1.43, "O4": -1.43, "O5": -1.46}, "mean_basin_volumes_Å3": {"Tm": 12.2, "O": 13.4}}, "structure": {"cell": {"a": 13.711, "b": 3.404, "c": 8.428, "beta": 100.17}, "sites": [["Tm", "4i", 0.1352, 0, 0.4866], ["Tm", "4i", 0.191, 0, 0.1372], ["Tm", "4i", 0.4673, 0, 0.1861], ["O", "2a", 0, 0, 0], ["O", "4i", 0.0297, 0, 0.6568], ["O", "4i", 0.2928, 0, 0.3772], ["O", "4i", 0.3255, 0, 0.0311], ["O", "4i", 0.3726, 0, 0.7184]], "relaxed_in": "r²SCAN", "starting_structure": "a calculated one from the Open Quantum Materials Database"}, "ground_state": {"method": "r²SCAN", "program": "our DFT code", "energy_above_hull_meV_per_atom": 38, "magnetic_order_without_4f_moments": "none"}, "notes_on_the_results": {"notes": ["The remaining notes are on the crystal's structure and ground state.", "The crystal lies 38 meV per atom above another structure of this formula, a measured one (COD 1520870) in space group Ia-3."]}, "run_times": {"this_property": ["Our DFT code, r²SCAN single point with Bader charges (15 atoms, 240 k-points): 12 s on 16 vCPUs (AMD EPYC)."]}}